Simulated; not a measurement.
{"formula": "Cs5Tl2Br12", "space_group": "P-1", "property": "relaxed structure and formation energy", "method": {"name": "r²SCAN+rVV10", "program": "dft"}, "notes": ["The values with spin–orbit coupling rest on a further run, with no atom moved and the spins started along c. All the others leave it out.", "The hull is built from a list of measured and predicted phases of these elements, in the same method. Most of those were relaxed by a learned potential and then loosely by DFT, which in a few left the potential's cell as it was.", "Without spin–orbit coupling, which lowers free atoms of Tl, Pb, Bi and Po, the cohesive energy is too high.", "A label such as Cs1 counts that element's sites, in the structure's order.", "The formation energy is relative to bcc Cs, hcp Tl and solid Br₂.", "Our list of phases has no other structure of this formula, so none was compared.", "Where the moments lie on non-metals, the gap in r²SCAN+rVV10 can be far narrower than a hybrid functional's.", "r²SCAN+rVV10 can choose the wrong magnetic order, or give one to a crystal that really has none."], "caution": "Some of these results are doubtful; see the notes after them.", "values": {"formation_energy_eV_per_atom": -1.285, "energy_above_hull_meV_per_atom": 109, "cohesive_energy_eV_per_atom": 2.67, "band_gap_eV": 1.06, "gap_is_direct": false, "least_direct_gap_eV": 1.27, "density_g_per_cm3": 4.23, "volume_Å3_per_atom": 41.99, "magnetic_order": "ferromagnetic", "kind_of_order_is_decided_in_this_method": false, "net_moment_μB_per_formula_unit": 1.0, "formation_energy_with_spin_orbit_eV_per_atom": -1.281, "band_gap_with_spin_orbit_eV": 1.03, "dimensions_of_bonding": 3, "is_polar": false, "nearest_neighbours_Å": {"Tl–Br": 2.58, "Br–Br": 2.87, "Cs–Br": 3.51}, "neighbours": {"Cs1": "8 Br at 3.56 to 3.86 Å", "Cs2": "9 Br at 3.60 to 4.08 Å", "Cs3": "7 Br at 3.51 to 3.99 Å [2 more Br at 4.68 to 4.80 Å]", "Tl": "4 Br at 2.58 to 2.61 Å [TlBr₄ tetrahedron, angles 101 to 119°]", "Br1": "1 Tl at 2.60 Å and 2 Cs at 3.56 and 3.81 Å", "Br2": "1 Br at 2.87 Å and 4 Cs at 3.51 to 4.08 Å", "Br3, Br4 and Br6": "1 Tl at 2.58 to 2.61 Å and 3 Cs at 3.64 to 3.99 Å", "Br5": "5 Cs at 3.51 to 3.86 Å"}, "lowest_mixture_of_other_formulas": [{"formula": "Cs11Tl6Br29", "space_group": "C2", "share_of_atoms": 0.807, "formation_energy_eV_per_atom": -1.36, "structure_is_by_analogy": true}, {"formula": "CsBr3", "space_group": "Pnma", "share_of_atoms": 0.105, "formation_energy_eV_per_atom": -1.102, "structure_is_from": "the Materials Project"}, {"formula": "CsBr", "space_group": "Pm-3m", "share_of_atoms": 0.088, "formation_energy_eV_per_atom": -2.06, "structure_is_from": "the Materials Project"}], "energy_above_that_mixture_meV_per_atom": 109}, "structure": {"cell": {"a": 10.472, "b": 9.54, "c": 10.2, "alpha": 66.55, "beta": 74.63, "gamma": 58.86}, "sites": [["Cs", "1a", 0, 0, 0], ["Cs", "2i", 0.2818, 0.1972, 0.4182], ["Cs", "2i", 0.3661, 0.2946, 0.8907], ["Tl", "2i", 0.2348, 0.73, 0.3977], ["Br", "2i", 0.0626, 0.06, 0.2956], ["Br", "2i", 0.0555, 0.5627, 0.0672], ["Br", "2i", 0.1219, 0.5417, 0.59], ["Br", "2i", 0.3243, 0.6073, 0.1836], ["Br", "2i", 0.3807, 0.9637, 0.8059], ["Br", "2i", 0.4397, 0.7247, 0.4998]], "relaxed_in": "r²SCAN+rVV10", "before_relaxation": {"source": "a calculated one from the Alexandria database", "space_group": "P-1", "cell": {"a": 9.495, "b": 9.951, "c": 12.187, "alpha": 70.11, "beta": 80.24, "gamma": 63.34}, "sites": [["Cs", "1a", 0, 0, 0], ["Cs", "2i", 0.3152, 0.2101, 0.3077], ["Cs", "2i", 0.3599, 0.303, 0.8622], ["Tl", "2i", 0.2017, 0.7491, 0.412], ["Br", "2i", 0.0015, 0.0393, 0.3163], ["Br", "2i", 0.0768, 0.5491, 0.0574], ["Br", "2i", 0.1023, 0.5774, 0.5907], ["Br", "2i", 0.2754, 0.6232, 0.2379], ["Br", "2i", 0.3946, 0.9249, 0.8925], ["Br", "2i", 0.4575, 0.7653, 0.4535]]}}, "notes_on_the_results": {"notes": ["DFT reaches this structure both by itself and after a learned potential has taken the relaxation's first steps. No distortion of lower symmetry was looked for, except any that an order of spins or orbitals brings, so the crystal may be unstable against one.", "Another state ties with parallel spins, which are shown by convention.", "The lowest orders that were compared lie within 1 meV per magnetic atom of each other, so in this method the crystal would order only below about 10 K, if at all, unless other pairs of spins couple more strongly.", "The crystal's relaxation moved far from the starting structure.", "The magnetic order is undecided, since the lowest states are too close to rank with confidence.", "The gap depends on the order: in r²SCAN+rVV10 and on the same k-points, another state, with opposed spins and no net moment, has a gap that is 0.08 eV wider.", "The band gap runs from the top of the valence bands at Γ in the majority spin to the bottom of the conduction bands at the zone-boundary point k = (0.5, 0.5, 0.5) in the other. The least direct gap within one spin lies at the zone-boundary point k = (0.5, 0.5, 0.5). Here k is in the reciprocal axes of the conventional cell."], "on_the_method": {"known_error": "On compounds with a large volume per atom in our tests, it missed measured formation enthalpies by 0.06 eV per atom and volumes by 1.7% on average. Its competing phases and elements may have used any of our builds. Put on one zero, their energies agreed within 0.13 meV per atom in nine of ten, but about one magnetic run in fifty ended in another state."}}, "run_times": {"relaxation_and_ground_state": ["The learned potential PET-MAD, first guess at the structure, which DFT may not use (19 atoms): 13 s on 4 vCPUs (AMD EPYC).", "r²SCAN+rVV10 single point, 26 runs (spin-polarised): from 6 s (19 atoms, 8 k-points, light settings) to 35 s (38 atoms, 12 k-points, light settings) on 16 vCPUs, summing to 6.5 min.", "r²SCAN+rVV10 single point (19 atoms, 8 k-points, light settings): 13 s on 4 vCPUs (Intel Xeon).", "r²SCAN+rVV10 relaxation, 6 runs (spin-polarised): from 6 s (19 atoms, 8 k-points, 2 steps) to 78 s (19 atoms, 24 k-points, 15 steps) on 16 vCPUs, summing to 4.2 min.", "r²SCAN+rVV10 single point, 2 runs (19 atoms, spin-polarised, light settings): 26 s (8 k-points) and 55 s (18 k-points) on 16 vCPUs.", "r²SCAN+rVV10 single point with band energies, 4 runs (19 atoms, spin-polarised): from 22 s (8 k-points, bands at 18 k-points) to 97 s (4×4×4 k-mesh, bands at 68 k-points) on 16 vCPUs (Intel Xeon), summing to 3.3 min.", "r²SCAN+rVV10+SOC single point with band energies (19 atoms, 8 k-points, bands at 18 k-points): 34 s on 16 vCPUs (Intel Xeon).", "Together these used 4.3 vCPU-hours."]}}